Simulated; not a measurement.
{"material": "amorphous In₄₆Zn₃₃Sn₂₁ oxide", "family": "amorphous oxide semiconductors", "design": {"base": "In", "second": "Sn", "second_percent": 21, "third": "Zn", "third_percent": 33, "fourth": null, "fourth_percent": 0}, "nominal_atomic_percent": {"In": 18.85, "O": 59.02, "Sn": 8.61, "Zn": 13.52}, "method": "One cell of this glass, which learned potentials quenched from the melt and DFT then relaxed. One cell's values scatter about the glass's. Springs kept the hot anions from pairing. So fast a quench leaves more disorder than a real glass has, and the composition may really crystallise or unmix. VASP then calculated the cells in r²SCAN+rVV10 at one k-point, without spin. A cell counts as relaxed if no force is over 0.15 eV/Å. A learned potential proposes how the ions follow a strain or a field, and directions in which it slides are pinned. That can leave one cell's modulus a fifth too high. The moduli are Voigt's averages, an upper bound. Neighbours are counted within 1.32 times the cation's usual distance to its three nearest anions, and their means are over the cations. The mean bond length averages each kind of bond's median. The formation energy is from the elements' crystals and molecules, whose runs had their own cutoff and k-meshes, with no correction. The electrons' responses are plain r²SCAN's. ε∞ is from our DFT code, by perturbation theory on a 3×3×3 mesh, with the cells as VASP had relaxed them. The ions' part of κ is VASP's, with Born charges from a finite field at one k-point. The spectrum is VASP's, of independent electrons on a 3×3×3 mesh, with the empty bands raised by HSE06's shift. Tauc's line is fitted where α is 30,000 to 200,000 per cm, and no gap is given where it ends well below the cells' lowest transitions. The index is at 633 nm, from our DFT code's ε∞, with that spectrum's dispersion.", "check_against_measurements": {"summary": "Against measurements on dense films and bulk glasses of oxides and oxynitrides, this method's mean error, and its root-mean-square error in a change, were: density 1% low and 5% (45 cases); Young's modulus 18% low and 21% (29 cases); index 1% high and 3% (34 cases); dielectric constant κ 3% low and 37% (76 cases); Tauc gap 13% low and 23% (31 cases, and 1 with no value). Over amorphous materials of all sorts, they were 1% high and 2% for 50 bond lengths, and 1% high and 13% for 53 coordination numbers. No formation energy or thermal conductivity was compared. Those cases had ε∞ from VASP's finite field at one k-point, so the index and κ with our DFT code's ε∞ haven't been compared with measurements.", "properties": {"density": {"bar": "met", "least_change_taken_as_resolved": "12%"}, "Young's modulus": {"bar": "missed, with an error in a change of 21% (23% among films), against a bar of 11% and 64% for predicting no change", "least_change_taken_as_resolved": "26%"}, "refractive index": {"bar": "missed, with an error in a change of 4.1% among films, against a bar of 3.5% and 19% for predicting no change", "least_change_taken_as_resolved": "7%"}, "dielectric constant κ": {"bar": "missed, with an error in a change of 37% (45% among films), against a bar of 15% and 90% for predicting no change", "least_change_taken_as_resolved": "57%"}, "mean bond length": {"bar": "missed, with an error in a change of 2.7% among films, against a bar of 2% and 22% for predicting no change", "least_change_taken_as_resolved": "4%"}, "mean coordination number": {"bar": "missed, with an error in a change of 13% (15% among films), against a bar of 10% and 69% for predicting no change", "least_change_taken_as_resolved": "17%"}}}, "atoms_in_the_cell": {"In": 20, "O": 60, "Sn": 8, "Zn": 14}, "density_g_per_cm3": 6.566, "youngs_modulus_gpa": 119.167, "mean_coordination": 5.238, "mean_bond_length_angstrom": 2.091, "formation_energy_ev_per_atom": -1.725, "static_dielectric_constant": 16.285, "refractive_index": 2.193, "bulk_modulus_gpa": 130.923, "shear_modulus_gpa": 44.192, "electronic_dielectric_constant": 4.472, "hse06_gap_between_levels_at_gamma_ev": 1.95, "failures": [], "structure_from_the_learned_potential": {"cubic_cell_side_angstrom": 10.919, "positions_angstrom": {"In": [[2.376, 5.603, 10.852], [3.088, 3.221, 8.447], [8.165, 1.235, 2.185], [2.151, 0.52, 9.876], [3.76, 6.302, 7.323], [10.352, 0.159, 0.426], [6.348, 2.36, 4.341], [9.678, 10.547, 8.043], [2.043, 9.087, 7.197], [7.902, 6.068, 7.063], [6.765, 9.453, 4.905], [6.474, 4.644, 1.847], [7.016, 10.73, 10.613], [5.215, 2.507, 0.077], [10.383, 8.405, 5.465], [6.561, 7.803, 1.997], [0.171, 3.195, 1.415], [4.587, 10.735, 2.319], [6.462, 8.797, 7.905], [0.966, 0.451, 3.67]], "O": [[2.555, 7.342, 2.848], [4.368, 2.016, 7.048], [0.17, 10.098, 9.633], [0.72, 1.755, 10.853], [3.453, 9.881, 5.872], [7.905, 8.585, 3.416], [0.047, 4.131, 6.829], [1.512, 1.797, 8.21], [2.851, 9.784, 8.903], [2.718, 7.745, 10.854], [6.083, 0.969, 1.254], [7.615, 3.148, 2.811], [8.795, 9.646, 6.252], [4.661, 1.212, 3.901], [9.469, 1.852, 8.341], [8.376, 4.77, 5.454], [2.062, 4.798, 4.139], [7.481, 0.503, 4.017], [10.274, 4.723, 2.615], [6.987, 6.077, 3.25], [0.399, 10.277, 6.747], [6.783, 7.565, 6.095], [9.888, 6.895, 6.861], [0.661, 6.553, 0.942], [6.755, 4.115, 10.617], [8.616, 1.443, 0.095], [9.778, 3.926, 10.727], [10.34, 9.957, 3.902], [10.04, 1.775, 5.562], [8.204, 9.605, 9.204], [3.518, 2.067, 10.069], [4.804, 7.538, 8.829], [3.991, 4.911, 9.684], [8.699, 7.355, 0.98], [7.388, 6.959, 8.971], [5.754, 6.343, 0.689], [1.901, 7.059, 8.018], [10.489, 1.39, 2.364], [5.116, 8.955, 3.508], [2.567, 10.12, 3.188], [3.248, 10.372, 0.601], [8.616, 10.172, 1.302], [10.397, 6.914, 9.566], [7.101, 2.442, 6.346], [0.294, 9.269, 1.274], [6.178, 10.392, 6.609], [3.065, 4.418, 6.797], [4.172, 6.975, 5.415], [8.542, 4.322, 8.209], [5.694, 9.204, 0.752], [4.712, 3.609, 1.783], [5.523, 10.184, 9.237], [1.506, 8.019, 5.435], [5.759, 5.251, 7.609], [5.198, 4.191, 4.593], [6.579, 1.779, 9.364], [1.909, 1.753, 5.019], [1.946, 4.344, 1.571], [1.254, 4.575, 9.281], [10.319, 7.141, 3.622]], "Sn": [[5.817, 5.816, 9.653], [1.035, 5.941, 2.856], [8.229, 2.958, 9.705], [9.031, 3.185, 6.557], [9.599, 8.658, 2.365], [4.189, 9.012, 10.21], [3.239, 8.466, 4.422], [0.276, 5.851, 7.982]], "Zn": [[0.782, 1.278, 6.551], [1.586, 3.769, 5.635], [3.582, 4.046, 3.244], [9.888, 5.796, 0.368], [8.74, 7.901, 9.993], [0.187, 2.872, 9.234], [5.797, 6.139, 4.817], [8.884, 5.453, 3.744], [5.992, 1.081, 7.624], [9.095, 0.221, 5.027], [5.188, 3.719, 6.509], [2.189, 8.848, 1.628], [0.747, 8.231, 10.374], [3.714, 0.858, 5.566]]}}, "structure_relaxed_by_dft": {"cubic_cell_side_angstrom": 10.9, "positions_angstrom": {"In": [[2.4, 5.575, 10.851], [3.081, 3.212, 8.439], [8.149, 1.238, 2.178], [2.137, 0.507, 9.852], [3.761, 6.308, 7.292], [10.334, 0.143, 0.422], [6.333, 2.367, 4.327], [9.654, 10.54, 8.027], [2.024, 9.068, 7.184], [7.891, 6.058, 7.057], [6.746, 9.435, 4.897], [6.455, 4.645, 1.849], [6.997, 10.712, 10.599], [5.2, 2.524, 0.064], [10.353, 8.393, 5.458], [6.547, 7.799, 1.996], [0.175, 3.178, 1.414], [4.57, 10.739, 2.31], [6.466, 8.782, 7.895], [0.956, 0.459, 3.668]], "O": [[2.558, 7.331, 2.837], [4.353, 2.017, 7.036], [0.173, 10.07, 9.6], [0.724, 1.739, 10.841], [3.413, 9.883, 5.851], [7.894, 8.563, 3.423], [0.042, 4.125, 6.825], [1.506, 1.793, 8.194], [2.854, 9.767, 8.874], [2.725, 7.718, 10.823], [6.07, 0.979, 1.25], [7.609, 3.156, 2.804], [8.756, 9.632, 6.253], [4.619, 1.264, 3.867], [9.447, 1.845, 8.314], [8.361, 4.762, 5.442], [2.063, 4.8, 4.147], [7.443, 0.504, 4.006], [10.256, 4.709, 2.598], [6.983, 6.073, 3.241], [0.384, 10.257, 6.724], [6.769, 7.547, 6.088], [9.875, 6.887, 6.855], [0.676, 6.528, 0.942], [6.775, 4.131, 10.612], [8.605, 1.434, 0.086], [9.775, 3.908, 10.7], [10.319, 9.941, 3.902], [10.029, 1.781, 5.53], [8.192, 9.594, 9.192], [3.524, 2.023, 10.035], [4.797, 7.516, 8.816], [4.024, 4.839, 9.717], [8.685, 7.33, 0.986], [7.381, 6.95, 8.966], [5.719, 6.343, 0.697], [1.9, 7.046, 8.011], [10.46, 1.378, 2.361], [5.105, 8.958, 3.488], [2.553, 10.112, 3.179], [3.241, 10.353, 0.596], [8.594, 10.147, 1.303], [10.378, 6.893, 9.555], [7.087, 2.433, 6.333], [0.294, 9.245, 1.265], [6.119, 10.362, 6.589], [3.056, 4.428, 6.801], [4.178, 6.996, 5.399], [8.528, 4.318, 8.194], [5.696, 9.186, 0.729], [4.706, 3.598, 1.783], [5.514, 10.18, 9.209], [1.496, 7.991, 5.422], [5.756, 5.239, 7.602], [5.19, 4.191, 4.59], [6.564, 1.794, 9.343], [1.902, 1.775, 4.998], [1.959, 4.306, 1.582], [1.277, 4.566, 9.276], [10.307, 7.123, 3.618]], "Sn": [[5.814, 5.808, 9.646], [1.039, 5.93, 2.86], [8.217, 2.958, 9.688], [9.015, 3.178, 6.541], [9.586, 8.639, 2.366], [4.186, 8.995, 10.185], [3.222, 8.465, 4.404], [0.28, 5.839, 7.981]], "Zn": [[0.783, 1.275, 6.534], [1.59, 3.766, 5.638], [3.568, 3.992, 3.254], [9.869, 5.773, 0.39], [8.732, 7.894, 9.986], [0.189, 2.873, 9.226], [5.798, 6.124, 4.813], [8.867, 5.436, 3.729], [5.962, 1.063, 7.623], [9.063, 0.228, 5.014], [5.198, 3.705, 6.512], [2.189, 8.832, 1.613], [0.765, 8.203, 10.336], [3.707, 0.87, 5.551]]}}, "run_times": ["r²SCAN response to a field in our DFT code, 4 runs (98 to 102 atoms): 28 to 34 s each on one H100."]}